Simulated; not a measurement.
{"formula": "Ca2GaGe", "space_group": "Amm2", "property": "plasma frequency and Fermi velocity", "method": {"name": "r²SCAN", "program": "The DFT code and BoltzTraP2 26.3.1", "known_error": "In our tests on 28 metals, its plasma frequencies missed the measured ones by 13% in the median and were mostly too high, most of all in the magnets Fe and FeSn, at 1.7 and 2.6 times the measured."}, "notes": ["BoltzTraP2 interpolated the bands from 347 irreducible k-points. The sums over the Fermi surface are at 300 K, without spin–orbit coupling. The plasma frequency is Drude's, unscreened. All electrons are taken to have one mean free path λ, which isn't calculated. Correlations that make electrons heavier are left out."], "structure": {"cell": {"a": 4.132, "b": 4.445, "c": 11.043}, "sites": [["Ca", "2a", 0, 0, 0], ["Ca", "2b", 0.5, 0, 0.2793], ["Ga", "2a", 0, 0, 0.7082], ["Ge", "2b", 0.5, 0, 0.5674]], "relaxed_in": "r²SCAN", "starting_structure": "a calculated one, made by putting other elements into a structure from the Materials Project or the Crystallography Open Database and relaxing it with the learned potential PET-OMat"}, "values": {"plasma_frequency_eV": 2.61, "rms_fermi_velocity_1e5_m_per_s": 5.07, "resistivity_times_mean_free_path_1e-16_ohm_m2": 38.1, "lowest_plasma_frequency_eV": 1.27, "highest_plasma_frequency_eV": 3.99, "resistivity_times_mean_free_path_along_best_axis_1e-16_ohm_m2": 16.8, "resistivity_times_mean_free_path_along_worst_axis_1e-16_ohm_m2": 125}, "ground_state": {"method": "r²SCAN", "program": "dft", "energy_above_hull_meV_per_atom": 0, "magnetic_order": "none"}, "notes_on_the_results": {"notes": ["The plasma frequency is 3.99 eV along b, 1.71 along a and 1.27 along c, with a root mean square of 2.61. On their own k-mesh, these sums have 0.26 states per eV and atom at the Fermi level.", "The resistivity times λ is 16.8 × 10⁻¹⁶ Ω m² along b, 89.1 along a and 125 along c, with a harmonic mean of 38.1."]}, "run_times": {"this_property": ["r²SCAN single point with band energies, 3 runs (4 atoms, 448 k-points): from 18 s (bands at 150 k-points) to 37 s (bands at 347 k-points) on 4 vCPUs (AMD EPYC), summing to 80 s.", "BoltzTraP2, band interpolation and Boltzmann transport, 2 runs (4 atoms, 3 bands): 3 s (150 irreducible k-points) and 3 s (347 irreducible k-points) on 4 vCPUs (AMD EPYC).", "Together these used 5.7 vCPU-minutes."]}}